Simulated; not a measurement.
{"formula": "AgPtO2", "space_group": "P2/m", "property": "point defect", "of": {"defect": "interstitial H"}, "method": {"name": "DD-RSH-CAM supercell at one k-point, with the atoms held where r²SCAN left them after a search in PBEsol, and corrected for its size", "program": "VASP 6.6.1, with our DFT code for the band gap and the permittivities, and pydefect 0.10.1 for the correction", "known_error": "Hydrogen's levels were 0.13 eV from measured ones on average in eight semiconductors."}, "notes": ["Charges from +1 to −1 were calculated, in a supercell of 72 atoms whose images lie 10.8 Å apart. There, at one mean-value k-point, away from Γ, VASP relaxed 13 defect structures with PBEsol, and then, with r²SCAN, the best at each charge that the defect held. A relaxation stops, often at its first step in the second functional, once it is predicted to gain under 4 meV more in the first or 8 meV in the second, and that gain is counted. One that runs out of steps may have up to 50 meV left. The size correction (after Kumagai and Oba) uses a static permittivity of 12.5 to 16.0 by axis.", "VASP then ran DD-RSH-CAM on three of the defect's structures and on the perfect cell, with the atoms held. Those are the states that were stable in r²SCAN or might become so, and the hybrid hasn't tested any other charge. The valence-band top is the perfect cell's highest level, moved by r²SCAN's step from its k-point to the true top, and the gap of 2.0 eV is DD-RSH-CAM's by our DFT code. These values leave out spin–orbit coupling, which hardly changes the ground state's gap. DD-RSH-CAM's share of exact exchange falls from 100% at short range to 11% at long range, which is the inverse of the crystal's electronic permittivity, and is half way between at 0.3 Å. Where a band edge is made of d levels whose shell isn't full, DD-RSH-CAM's gap can be far too wide: by 1 to 3 eV in the monoxides from MnO to NiO (Liu et al., 2020, J. Phys.: Condens. Matter 32, 015502). In our tests it is 0.7 eV too wide in TiO₂, whose shell is empty, and in LiCoO₂, whose cobalt has no moment, it is 6.5 eV where HSE06 gives 4.2.", "This method can miss carriers that trap themselves on low-spin Co in its oxides, so it may miss one on Pt here, and a shallow level may in truth be deep.", "Only its likeliest places were calculated, so a lower one may have been missed. Only the nearest neighbours are listed, so longer bonds may be left out.", "The remaining notes are on the crystal's structure and ground state.", "r²SCAN puts Cu's and Ag's filled d levels too high, so such a compound's gap is typically 0.8 to 1.5 eV too narrow, and can close."], "caution": "Some of these results are doubtful; see the notes after them.", "structure": {"cell": {"a": 6.244, "b": 3.091, "c": 6.358, "beta": 117.71}, "sites": [["Ag", "1a", 0, 0, 0], ["Ag", "1c", 0, 0, 0.5], ["Pt", "1d", 0.5, 0, 0], ["Pt", "1h", 0.5, 0.5, 0.5], ["O", "2m", 0.2666, 0, 0.3667], ["O", "2n", 0.4119, 0.5, 0.769]], "relaxed_in": "r²SCAN", "starting_structure": "a calculated one from the Materials Project"}, "values": {"host_band_gap_eV": 1.98, "stable_charges": [1, 0, -1], "transition_levels": [{"charges": "+1/0", "above_valence_band_eV": 1.94, "below_conduction_band_eV": 0.04, "kind": "shallow donor"}, {"charges": "0/-1", "above_valence_band_eV": 1.95, "below_conduction_band_eV": 0.03}]}, "ground_state": {"method": "r²SCAN", "program": "our DFT code", "energy_above_hull_meV_per_atom": 23, "magnetic_order": "none"}, "notes_on_the_results": {"notes": ["As the Fermi level rises through the gap, the defect's charge goes from +1 to 0, then −1. (+1/0) is shallow: no deeper state of its electron was found, and a hydrogen-like model with a calculated band mass of 0.64 free-electron masses binds it by roughly 0.045 eV. (0/−1) lies 1.95 eV above the valence-band top and 0.03 eV below the conduction-band bottom.", "Counting from the valence-band top, the study from r²SCAN's energies, in HSE06's gap of 1.7 eV, has (+1/−1) at 1.55 eV. That puts (+1/−1) 0.10 eV below HSE06's conduction-band bottom.", "At a charge of +1, it has 1 O at 0.99 Å. At a charge of −1, it has 4 Ag at 1.92 to 2.29 Å.", "A shallow level's depth isn't the hybrid's own, since the model takes its mass and permittivity from the study in r²SCAN. The level (0/−1) lies so near the conduction-band bottom that the charge −1 may not be stable.", "The remaining notes are on the crystal's structure and ground state.", "Learned potentials relaxed some other structures of this formula and put them higher, and DFT didn't calculate them, so one may still be lower."]}, "run_times": {"this_property": ["Our DFT code, r²SCAN DFPT permittivity and Born charges with their ground state (8 atoms, 200 k-points, further k-points of its own for the field's response): 45 s on 4 vCPUs (AMD EPYC 9R45).", "Our DFT code, RPA@r²SCAN dielectric matrix at one q-point with its ground state (8 atoms, 9 k-points, 975 empty bands, 150 eV screening cutoff): 12 s on 16 vCPUs (Intel Xeon).", "Our DFT code, DD-RSH-CAM single point (8 atoms, 150 k-points): 3.2 min on 16 vCPUs (Intel Xeon).", "Our DFT code, DD-RSH-CAM's screened stand-in single point with band energies (8 atoms, 150 k-points, bands at 5 k-points): 86 s on 16 vCPUs (Intel Xeon).", "Our DFT code, r²SCAN single point (8 atoms, 96 k-points): 9 s on 4 vCPUs (Intel Xeon Platinum 8488C).", "Our DFT code, HSE06 single point with band energies (8 atoms, 150 k-points, bands at 5 k-points): 88 s on 16 vCPUs (AMD EPYC).", "Our DFT code, r²SCAN single point with band energies (8 atoms, 192 k-points, bands at 4 k-points): 9 s on 4 vCPUs (Intel Xeon).", "Our DFT code, r²SCAN DFPT Γ-point phonons, permittivity and Born charges with their ground state (8 atoms, 200 k-points, further k-points of its own for the field's response): 5 s on one H100 GPU.", "pydefect, finite-size charge corrections, 18 runs: 2 s each on 4 vCPUs (AMD EPYC), summing to 36 s.", "Its runs, timed or not, include those on the perfect crystal, and the semilocal search for the defect's structures."]}}